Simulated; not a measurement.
{"formula": "CdZn4Se5", "space_group": "R3m", "property": "point defect", "of": {"defect": "Se on Cd's site"}, "method": {"name": "DD-RSH-CAM supercell at one k-point, with the atoms held where r²SCAN left them after a search in PBEsol, and corrected for its size", "program": "VASP 6.6.1, with our DFT code for the band gap and the permittivities, and pydefect 0.10.1 for the correction"}, "notes": ["Charges from +4 to −2 were calculated, in a supercell of 70 atoms whose images lie 10.7 Å apart. There, at one mean-value k-point, away from Γ, VASP relaxed 29 defect structures with PBEsol, and then, with r²SCAN, the best at each charge that the defect held. A relaxation stops, often at its first step in the second functional, once it is predicted to gain under 4 meV more in the first or 8 meV in the second, and that gain is counted. One that runs out of steps may have up to 50 meV left. The size correction (after Kumagai and Oba) uses a static permittivity of 9.6 to 9.8 by axis.", "Only the nearest neighbours are listed, so longer bonds may be left out.", "The remaining notes are on the crystal's structure and ground state.", "The gap in r²SCAN is typically 20 to 30% too narrow, by our tests."], "caution": "The crystal's structure or ground state is in some doubt; see the notes after the results.", "values": {"host_band_gap_eV": 2.46, "stable_charges": [2, 1, 0, -2], "transition_levels": [{"charges": "+2/+1", "above_valence_band_eV": 0.4, "below_conduction_band_eV": 2.05}, {"charges": "+1/0", "above_valence_band_eV": 0.69, "below_conduction_band_eV": 1.76}, {"charges": "0/-2", "above_valence_band_eV": 2.03, "below_conduction_band_eV": 0.43}]}, "structure": {"cell": {"a": 4.061, "c": 50.14}, "sites": [["Cd", "3a", 0, 0, 0], ["Zn", "3a", 0, 0, 0.1979], ["Zn", "3a", 0, 0, 0.4018], ["Zn", "3a", 0, 0, 0.5958], ["Zn", "3a", 0, 0, 0.7998], ["Se", "3a", 0, 0, 0.0526], ["Se", "3a", 0, 0, 0.2468], ["Se", "3a", 0, 0, 0.4507], ["Se", "3a", 0, 0, 0.6445], ["Se", "3a", 0, 0, 0.8487]], "relaxed_in": "r²SCAN", "starting_structure": "a calculated one from the Alexandria database"}, "ground_state": {"method": "r²SCAN", "program": "our DFT code", "energy_above_hull_meV_per_atom": 17, "magnetic_order": "none"}, "notes_on_the_results": {"notes": ["VASP then ran DD-RSH-CAM on five of the defect's structures and on the perfect cell, with the atoms held. Those are the states that were stable in r²SCAN or might become so, and the hybrid hasn't tested any other charge. The valence-band top is the perfect cell's highest level, moved by r²SCAN's step from its k-point to the true top, and the gap of 2.5 eV is DD-RSH-CAM's by our DFT code. DD-RSH-CAM's share of exact exchange falls from 100% at short range to 15% at long range, which is the inverse of the crystal's electronic permittivity, and is half way between at 0.4 Å.", "As the Fermi level rises through the gap, the defect's charge goes from +2 to +1, then 0, then −2. (+2/+1) lies 0.40 eV above the valence-band top and 2.05 eV below the conduction-band bottom. (+1/0) lies 0.69 eV above the valence-band top and 1.76 eV below the conduction-band bottom. (0/−2) lies 2.03 eV above the valence-band top and 0.43 eV below the conduction-band bottom. It takes more than one electron at once (negative U), and there the charge −1 lies 0.17 eV higher.", "Counting from the valence-band top, the study from r²SCAN's energies, in HSE06's gap of 1.9 eV, has (+2/+1) at 0.16 eV; (+1/0) at 0.38 eV; (0/−2) at 1.54 eV. That puts (+2/+1) 1.74 eV, (+1/0) 1.53 eV and (0/−2) 0.37 eV below HSE06's conduction-band bottom.", "At a charge of +2, it has 4 Se at 2.43 to 2.96 Å, where Cd had 4 Se at 2.59 to 2.64 Å, and lies 0.3 Å off the site. At a charge of +1, with one unpaired electron and 79% of the atoms' spin on four Se, it has 3 Se at 2.46 to 2.52 Å, where Cd had 4 Se at 2.59 to 2.64 Å (of which 1 Se is now 3.30 Å away), and lies 0.7 Å off the site. At a charge of 0, it has 3 Se at 2.51 to 2.54 Å, where Cd had 4 Se at 2.59 to 2.64 Å (of which 1 Se is now 3.56 Å away), and lies 1.1 Å off the site. At a charge of −2, it has 1 Se at 2.35 Å and 1 Zn at 2.43 Å, where Cd had 4 Se at 2.59 to 2.64 Å (of which 3 Se are now 3.07 to 3.56 Å away), and lies 1.6 Å off the site, and one Se atom has moved 1.0 Å away from the defect's site.", "The remaining notes are on the crystal's structure and ground state.", "Another structure of this formula, one from the Materials Project in space group I-4m2, lies 8 meV per atom below the crystal."], "on_the_method": {"known_error": "This sort of defect wasn't checked systematically, but donors' levels deeper than 0.1 eV were 0.4 eV from measured ones on average, and anion vacancies' 0.2 eV."}}, "run_times": {"this_property": ["Our DFT code, r²SCAN DFPT permittivity and Born charges with their ground state (10 atoms, 121 k-points, further k-points of its own for the field's response): 62 s on 16 vCPUs (AMD EPYC).", "Our DFT code, RPA@r²SCAN dielectric matrix at one q-point with its ground state (10 atoms, 4 k-points, 996 empty bands, 150 eV screening cutoff): 33 s on 16 vCPUs (Intel Xeon).", "Our DFT code, DD-RSH-CAM single point (10 atoms, 100 k-points): 91 s on 16 vCPUs (AMD EPYC).", "Our DFT code, r²SCAN single point (10 atoms, 49 k-points): 9 s on 4 vCPUs (AMD EPYC).", "Our DFT code, HSE06 single point (10 atoms, 100 k-points): 84 s on 16 vCPUs (AMD EPYC).", "Our DFT code, r²SCAN single point with band energies (10 atoms, 100 k-points, bands at 4 k-points): 11 s on 4 vCPUs (AMD EPYC).", "Our DFT code, r²SCAN DFPT Γ-point phonons, permittivity and Born charges with their ground state (10 atoms, 121 k-points, further k-points of its own for the field's response): 79 s on 16 vCPUs (AMD EPYC).", "pydefect, finite-size charge corrections, 31 runs: 2 to 6 s each on 4 vCPUs, summing to 78 s.", "Its runs, timed or not, include those on the perfect crystal, and the semilocal search for the defect's structures."]}}